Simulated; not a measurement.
{"formula": "MgZnSe2", "space_group": "Pmc2_1", "property": "electronic permittivity and Born charges", "method": {"name": "HSE06 perturbation theory, with the ions held, on the structure from r²SCAN+rVV10", "program": "dft", "known_error": "In our tests of HSE06 on 19 crystals without moments, the electronic permittivity was typically 2% from the measured one, and at worst 35% too low."}, "notes": ["Those differ slightly, which adds to the error of any difference between the runs, and can by itself fail a check.", "The indices and the reflectance, at normal incidence, hold well below the gap and above the vibrations, and the polarisability is by Clausius and Mossotti's relation. A single permittivity is a mean over directions, and the single index and the reflectance follow from the mean electronic permittivity. The principal indices are listed lowest first, and the birefringence is their spread.", "Tensors have x along a and y in the plane of a and b, and a Born tensor is that of the atom at its site's listed position, with a row for each direction of the field. An element's sites are numbered in the structure's order.", "The structure's stability wasn't tested in HSE06.", "The remaining notes are on the crystal's structure and ground state.", "The gap in r²SCAN+rVV10 is typically 20 to 30% too narrow, by our tests."], "caution": "Some of these results are doubtful; see the notes after them.", "values": {"electronic_permittivity": 5.02, "refractive_index": 2.24, "principal_refractive_indices": [2.222, 2.246, 2.251], "birefringence": 0.03, "reflectance_below_the_gap": 0.146, "electronic_polarisability_Å3_per_formula_unit": 13.3, "electronic_permittivity_tensor": [[5.05, 0, 0], [0, 4.94, 0], [0, 0, 5.07]], "born_charges_e": [{"site": "Mg", "mean": 1.94, "tensor": [[1.76, 0, 0], [0, 2.06, 0.04], [0, -0.15, 2.0]]}, {"site": "Zn", "mean": 2.0, "tensor": [[2.14, 0, 0], [0, 1.82, 0.04], [0, -0.16, 2.06]]}, {"site": "Se1", "mean": -2.02, "tensor": [[-2.19, 0, 0], [0, -1.93, -0.09], [0, -0.03, -1.94]]}, {"site": "Se2", "mean": -1.93, "tensor": [[-1.71, 0, 0], [0, -1.95, -0.1], [0, -0.04, -2.12]]}]}, "structure": {"cell": {"a": 4.081, "b": 7.11, "c": 6.685}, "sites": [["Mg", "2a", 0, 0.1706, 0], ["Zn", "2b", 0.5, 0.3363, 0.4994], ["Se", "2a", 0, 0.1738, 0.3841], ["Se", "2b", 0.5, 0.3436, 0.8662]], "relaxed_in": "r²SCAN+rVV10", "starting_structure": "a calculated one from the Alexandria database"}, "ground_state": {"method": "r²SCAN+rVV10", "program": "dft", "energy_above_hull_meV_per_atom": 27, "magnetic_order": "none"}, "notes_on_the_results": {"notes": ["The field's k-mesh was a little too coarse. So HSE06's response is corrected by two thirds of the change that r²SCAN shows from that mesh to a converged one, since HSE06's electronic permittivity changed by about that share in our tests. Uncorrected, the mean electronic permittivity is 4.91."]}, "run_times": {"this_property": ["HSE06 single point (8 atoms, 24 k-points): 14 s on 16 vCPUs (AMD EPYC).", "HSE06 DFPT permittivity and Born charges with their ground state (8 atoms, 24 k-points): 8.1 min on 16 vCPUs (AMD EPYC).", "r²SCAN DFPT permittivity and Born charges with their ground state (8 atoms, 24 k-points): 83 s on 4 vCPUs (AMD EPYC).", "r²SCAN DFPT permittivity and Born charges with their ground state (8 atoms, 90 k-points, further k-points of its own for the field's response): 32 s on 16 vCPUs (AMD EPYC).", "Together these used 2.5 vCPU-hours."]}}